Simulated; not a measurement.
{"formula": "LaZr2Pd9", "space_group": "P4/mmm", "property": "phonon-limited electrical resistivity", "method": {"name": "Harmonic phonons and their coupling to the electrons by linear response in r²SCAN, without spin–orbit coupling, and then the Boltzmann equation, whose result our own script scales to the converged plasma energy", "program": "dft", "known_error": "In our tests it gave 0.35 to 1.6 times the measured resistivities of 37 compounds, and typically 0.85 times."}, "notes": ["The mesh of phonons stands for a supercell 12 Å wide. The electrons' smearing of 0.4 eV, with which the phonons were calculated, can hide a weak charge-density wave. For the sums over the Fermi surface, the phonons and their coupling were interpolated onto a much denser mesh.", "The resistivity that is given without an axis is the inverse of the conductivity's mean over directions, the mean free path is a mean too, and the plasma energy a root mean square.", "In our tests on 20 superconductors, λ in r²SCAN was typically 1.5 times the value inferred from experiment."], "caution": "Some of these results are doubtful; see the notes after them.", "values": {"resistivity_300K_microohm_cm": 6.8, "resistivity_by_axis_300K_microohm_cm": {"a": 6.2, "c": 8.3}, "resistivity_rise_300K_percent_per_K": 0.36, "resistivity_77K_microohm_cm": 1.1, "resistivity_of_8nm_wire_along_best_of_three_axes_300K_microohm_cm": 14, "current_weighted_mean_free_path_300K_nm": 55, "drude_lifetime_300K_fs": 66, "electronic_thermal_conductivity_by_wiedemann_franz_300K_W_per_m_K": 110, "plasma_energy_eV": 3.3, "plasma_energy_by_axis_eV": {"a": 3.4, "c": 3.1}, "root_mean_square_fermi_speed_1e6_m_per_s": 0.78, "states_of_both_spins_at_fermi_level_per_eV_per_atom": 0.12, "electron_phonon_coupling_lambda": 0.06, "transport_electron_phonon_coupling": 0.06, "phonon_energy_below_which_half_of_the_transport_coupling_lies_meV": 16, "phonon_energy_below_which_half_of_the_resistivity_at_77K_lies_meV": 15}, "structure": {"cell": {"a": 4.064, "c": 12.205}, "sites": [["La", "1a", 0, 0, 0], ["Zr", "2g", 0, 0, 0.3371], ["Pd", "1c", 0.5, 0.5, 0], ["Pd", "2e", 0, 0.5, 0.5], ["Pd", "2h", 0.5, 0.5, 0.3404], ["Pd", "4i", 0, 0.5, 0.1808]], "relaxed_in": "r²SCAN", "starting_structure": "a calculated one from the Alexandria database"}, "ground_state": {"method": "r²SCAN", "program": "dft", "energy_above_hull_meV_per_atom": 7, "magnetic_order": "none"}, "notes_on_the_results": {"notes": ["In μΩ cm, the resistivity is 1207 times the transport coupling, λ_tr, over the square of the plasma energy in eV, times 0.97 for how fully 300 K excites the phonons, and times 0.99 for the rest: the current favours the states that scatter least, and the bands change within kT of the Fermi level. The rise with temperature and the value at 77 K are by Ziman's formula, which at 77 K lay 10 to 80% above the full Boltzmann equation in our tests.", "The wire is a square one along a, the best of three directions at right angles, whose walls scatter every electron diffusely. Wires in other directions may differ: in our two tests on cubic metals, they gave up to 7% more in NiAl, and about twice as much in ReO₃.", "The mean free path isn't scaled to the converged plasma energy, and its convergence with the mesh for the Fermi surface wasn't checked. With an eighth of the points on the mesh for the Fermi surface, the resistivity comes out within 1%, and the wire's differs by under 1%. The full mesh's density of states is within 3% of the converged one. The phonons' own mesh wasn't refined. The phonons were calculated directly at none of the wavevectors that would double the primitive cell, so an instability there could be missed."]}, "run_times": {"this_property": ["r²SCAN single point, 2 runs (12 atoms): 9 s (50 k-points) and 32 s (432 k-points) on 4 vCPUs (Intel Xeon).", "r²SCAN relaxation (12 atoms, 243 k-points, 3 steps): 8 s on 16 vCPUs (Intel Xeon).", "r²SCAN DFPT electron–phonon coupling with its ground state, Boltzmann resistivity and Eliashberg equations (12 atoms, 243 k-points, 9-point q-mesh, 4,608-point fine k- and q-mesh): 22 min on 60 vCPUs (Intel Xeon).", "Together these used 22 vCPU-hours."]}}